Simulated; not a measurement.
{"formula": "MgZnAl3", "space_group": "P2_1/m", "property": "electric field gradients and quadrupole couplings", "method": {"name": "r²SCAN", "program": "dft", "known_error": "In our tests on 74 crystals, 83 quadrupole couplings of various elements lay typically 10% from the measured ones, and within 25% four times in five, though small ones can be far off."}, "notes": ["The gradients are for atoms at rest. Vzz is the tensor's principal value of largest size. A coupling is the size of eQVzz/h, for the isotope's tabulated quadrupole moment Q (Stone, IAEA, INDC(NDS)-0833, 2021). A site's number counts its element's sites in the structure's order."], "caution": "Some of these results are doubtful; see the notes after them.", "structure": {"cell": {"a": 5.156, "b": 5.466, "c": 6.382, "beta": 103.67}, "sites": [["Mg", "2e", 0.1545, 0.25, 0.187], ["Zn", "2e", 0.9011, 0.25, 0.7263], ["Al", "2e", 0.5955, 0.25, 0.984], ["Al", "4f", 0.2979, 0.0003, 0.6255]], "relaxed_in": "r²SCAN", "starting_structure": "a calculated one from the Alexandria database"}, "values": {"sites": {"Mg": {"Vzz_1e21_V_per_m2": -0.42, "asymmetry": 0.57, "isotope": "25Mg", "quadrupole_coupling_size_MHz": 2.01, "highest_NQR_line_MHz": 0.569}, "Zn": {"Vzz_1e21_V_per_m2": 3.5, "asymmetry": 0.87, "isotope": "67Zn", "quadrupole_coupling_size_MHz": 10.3, "highest_NQR_line_MHz": 2.78}, "Al1": {"Vzz_1e21_V_per_m2": -1.29, "asymmetry": 0.54, "Vzz_axis": "towards a neighbouring Zn", "isotope": "27Al", "quadrupole_coupling_size_MHz": 4.58, "highest_NQR_line_MHz": 1.31}, "Al2": {"Vzz_1e21_V_per_m2": 1.21, "asymmetry": 0.68, "Vzz_axis": "at 72° to its shortest bond (to Zn)", "isotope": "27Al", "quadrupole_coupling_size_MHz": 4.3, "highest_NQR_line_MHz": 1.2}}}, "ground_state": {"method": "r²SCAN", "program": "dft", "energy_above_hull_meV_per_atom": 106, "magnetic_order": "none"}, "notes_on_the_results": {"notes": ["By Löwdin's projections, Al1's p orbital along the axis of Vzz holds 1.00 electrons, and the two across it 0.79 each on average; Al2's p orbital along the axis of Vzz holds 0.84 electrons, and the two across it 0.84 each on average. These counts move charge from anions to cations, so they compare only between sites with like neighbours, and to about 0.03 electron. In our tests such counts followed large changes of a gradient, but not always those of about 10%.", "At Mg and Zn, a coarser mesh of k-points may change the gradient by up to a quarter, or by 0.04 × 10²¹ V/m² where it is small.", "Where the asymmetry is near 1, Vzz's sign and axis say little."]}, "run_times": {"this_property": ["r²SCAN single point with electric field gradients, 2 runs (10 atoms): 9 s (1,008 k-points) and 24 s (2,288 k-points) on 16 vCPUs (AMD EPYC).", "r²SCAN single point (10 atoms, 480 k-points): 9 s on 16 vCPUs (AMD EPYC).", "Together these used 11 vCPU-minutes."]}}